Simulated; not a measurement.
{"formula": "NaNbO2F2", "space_group": "P2_1/c", "property": "refractive index and optical absorption", "method": {"name": "r²SCAN by independent particles, moved to HSE06's gap, without excitons, local fields, phonons or spin–orbit coupling", "program": "dft", "known_error": "In our tests on 54 crystals with direct gaps over 1.2 eV, it missed the refractive index measured below the gap by 3% on average, while Abbe numbers were about a quarter too high, and absorption near the edge was often only half the measured."}, "notes": ["The onsets share the error of HSE06's gap. In our tests on 35 oxides of early transition metals to which it gave over 4 eV, HSE06's gap was always wider than the measured one, mostly an edge of absorption, by 1.0 eV on average.", "The remaining notes are on the crystal's structure and ground state.", "In a wide-gap oxide of Ti, V, Nb, Ta, Mo or W, the gap in r²SCAN is typically 0 to 15% below the measured edge of absorption, by our tests."], "structure": {"cell": {"a": 7.939, "b": 5.383, "c": 7.599, "beta": 101.64}, "sites": [["Na", "4e", 0.1444, 0.2239, 0.3748], ["Nb", "4e", 0.3447, 0.7309, 0.1789], ["O", "4e", 0.3224, 0.648, 0.9435], ["O", "4e", 0.4549, 0.0671, 0.7906], ["F", "4e", 0.1198, 0.5576, 0.1886], ["F", "4e", 0.1903, 0.0267, 0.1176]], "relaxed_in": "r²SCAN", "starting_structure": "a calculated one from the Materials Project"}, "values": {"refractive_index_at_long_wavelengths": 1.81, "electronic_permittivity": 3.29, "refractive_index_at_589_nm": 1.85, "refractive_index_at_589_nm_by_polarisation": {"at 7° from a": 1.76, "along b": 1.83, "nearly perpendicular to the ab plane": 1.96}, "birefringence_at_long_wavelengths": 0.183, "birefringence_at_589_nm": 0.205, "abbe_number": 28, "onset_of_direct_absorption_at_1_per_μm_eV": 5.13, "onset_above_band_gap_eV": 0.15, "onset_of_direct_absorption_at_10_per_μm_eV": 5.29, "direct_absorption_at_589_nm_per_μm": 0, "efficiency_of_an_ideal_solar_cell_0.5_μm_thick_by_direct_absorption_percent": 0.0}, "ground_state": {"method": "r²SCAN", "program": "dft", "energy_above_hull_meV_per_atom": 0, "magnetic_order": "none"}, "notes_on_the_results": {"notes": ["Every transition is moved up by 1.10 eV, which makes the least direct gap 5.10 eV, as in HSE06. The band gap in HSE06 is 4.98 eV, and without phonons nothing is absorbed between the two.", "The transition across r²SCAN's least direct gap, at Γ, is forbidden or nearly so: its Kane energy 2|p|²/m is under 0.01 eV. The first transition at that point whose mean Kane energy is 1 eV or more lies 0.28 eV higher.", "Some polarisation reaches 1 per μm at 5.12 eV, and at 5.41 eV all of them do, a spread of 0.29 eV. The first polarisation lies along b and the last along a, 90° apart.", "Up to 12 eV, the mean ε₂, smoothed, has peaks of 5.1 at 6.0 eV, 4.4 at 7.0 eV and 4.3 at 10.9 eV."]}, "run_times": {"this_property": ["HSE06 single point with band energies (24 atoms, 18 k-points, bands at 8 k-points): 58 s on 16 vCPUs (Intel Xeon).", "r²SCAN single point with independent-particle optics, 2 runs (24 atoms, 54 k-points): 32 s (1 k-point for the optics, 61 empty bands) and 23 min (90 empty bands) on 4 vCPUs (AMD EPYC).", "Together these used 1.8 vCPU-hours."]}}